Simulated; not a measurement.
{"formula": "Bi2Se3", "space_group": "Pnma", "property": "infrared spectrum", "method": {"name": "r²SCAN+rVV10, from the harmonic vibrations at Γ and the Born charges, with the response to a field in r²SCAN", "program": "dft", "known_error": "In our tests of r²SCAN on 200 measured infrared and Raman lines of 41 crystals, half of the frequencies were within 1.6% and nine in ten within 7%, soft ones worst, but no intensity was compared with a measurement."}, "notes": ["By symmetry, the optical modes are 10Ag + 5B1g + 10B2g + 5B3g, seen in Raman spectra alone; 9B1u + 4B2u + 9B3u, seen in infrared spectra alone; and 5Au, seen in neither.", "Only a few kinds of bond are examined in naming a mode's motion, so it may also stretch others.", "The lines are at their harmonic, transverse frequencies. Stability away from Γ wasn't calculated. Intensities are areas, averaged over directions and for a mole of the formula as it's written. A relative one has the largest as 100, and is null where symmetry forbids the line. Brackets give the direction of the field that is absorbed. Only the main shares of the kinetic energy are given.", "The values leave out spin–orbit coupling.", "The remaining notes are on the crystal's structure and ground state.", "A real form can lie above another if it is made at high pressure or temperature. DFT can also misrank two forms, as r²SCAN puts rutile above anatase, and hcp Co above bcc.", "Without spin–orbit coupling, the gap in r²SCAN+rVV10 of a compound of Pb, Bi or Po can be far wider than the real one, as it is in PbTe and Bi₂Te₃.", "With spin–orbit coupling a gap in r²SCAN+rVV10 is usually too narrow, so it needn't be nearer the real one than the gap without."], "caution": "Some of these results are doubtful; see the notes after them.", "structure": {"cell": {"a": 11.963, "b": 4.121, "c": 11.541}, "sites": [["Bi", "4c", 0.0147, 0.25, 0.171], ["Bi", "4c", 0.3449, 0.25, 0.9614], ["Se", "4c", 0.0534, 0.25, 0.633], ["Se", "4c", 0.2161, 0.25, 0.3027], ["Se", "4c", 0.3745, 0.25, 0.5531]], "relaxed_in": "r²SCAN+rVV10", "starting_structure": "a measured one from the Crystallography Open Database"}, "values": {"infrared_active_lines": 22, "strongest_line_cm-1": 76, "its_intensity_km_per_mol": 859, "total_intensity_km_per_mol": 2335, "highest_polar_longitudinal_frequency_cm-1": 193, "lines": [{"frequency_cm-1": 13, "symmetry": "Au", "relative_intensity": null, "raman_active": false, "kinetic_energy": "Bi 66%, Se 34%"}, {"frequency_cm-1": 24, "symmetry": "B3u (∥ a)", "relative_intensity": 0, "raman_active": false, "kinetic_energy": "Bi 83%, Se 17%"}, {"frequency_cm-1": 32, "symmetry": "B2g", "relative_intensity": null, "raman_active": true, "kinetic_energy": "Bi 83%, Se 17%"}, {"frequency_cm-1": 34, "symmetry": "B1g", "relative_intensity": null, "raman_active": true, "kinetic_energy": "Bi 91%"}, {"frequency_cm-1": 36, "symmetry": "Ag", "relative_intensity": null, "raman_active": true, "kinetic_energy": "Bi 89%"}, {"frequency_cm-1": 37, "symmetry": "B3g", "relative_intensity": null, "raman_active": true, "kinetic_energy": "Bi 90%"}, {"frequency_cm-1": 38, "symmetry": "B1u (∥ c)", "relative_intensity": 0, "raman_active": false, "kinetic_energy": "Bi 76%, Se 24%"}, {"frequency_cm-1": 44, "symmetry": "Au", "relative_intensity": null, "raman_active": false, "kinetic_energy": "Bi 87%"}, {"frequency_cm-1": 45, "symmetry": "B1u (∥ c)", "relative_intensity": 18, "raman_active": false, "kinetic_energy": "Bi 67%, Se 33%"}, {"frequency_cm-1": 45, "symmetry": "B2u (∥ b)", "relative_intensity": 5, "raman_active": false, "kinetic_energy": "Bi 86%"}, {"frequency_cm-1": 47, "symmetry": "B1g", "relative_intensity": null, "raman_active": true, "kinetic_energy": "Bi 86%"}, {"frequency_cm-1": 48, "symmetry": "B3g", "relative_intensity": null, "raman_active": true, "kinetic_energy": "Bi 88%"}, {"frequency_cm-1": 49, "symmetry": "B3u (∥ a)", "relative_intensity": 1, "raman_active": false, "kinetic_energy": "Bi 70%, Se 30%"}, {"frequency_cm-1": 50, "symmetry": "Ag", "relative_intensity": null, "raman_active": true, "kinetic_energy": "Bi 83%, Se 17%"}, {"frequency_cm-1": 62, "symmetry": "Ag", "relative_intensity": null, "raman_active": true, "kinetic_energy": "Bi 74%, Se 26%"}, {"frequency_cm-1": 64, "symmetry": "B1u (∥ c)", "relative_intensity": 59, "raman_active": false, "kinetic_energy": "Bi 55%, Se 45%", "motion": "stretches Bi–Se"}, {"frequency_cm-1": 65, "symmetry": "B3u (∥ a)", "relative_intensity": 0, "raman_active": false, "kinetic_energy": "Bi 61%, Se 39%"}, {"frequency_cm-1": 67, "symmetry": "B2g", "relative_intensity": null, "raman_active": true, "kinetic_energy": "Bi 69%, Se 31%"}, {"frequency_cm-1": 69, "symmetry": "B2g", "relative_intensity": null, "raman_active": true, "kinetic_energy": "Bi 76%, Se 24%"}, {"frequency_cm-1": 76, "symmetry": "B2u (∥ b)", "relative_intensity": 100, "raman_active": false, "kinetic_energy": "Se 67%, Bi 33%", "motion": "stretches Bi–Se"}, {"frequency_cm-1": 83, "symmetry": "B1u (∥ c)", "relative_intensity": 25, "raman_active": false, "kinetic_energy": "Se 53%, Bi 47%"}, {"frequency_cm-1": 83, "symmetry": "Au", "relative_intensity": null, "raman_active": false, "kinetic_energy": "Se 71%, Bi 29%", "motion": "stretches Bi–Se"}, {"frequency_cm-1": 85, "symmetry": "B2g", "relative_intensity": null, "raman_active": true, "kinetic_energy": "Bi 72%, Se 28%"}, {"frequency_cm-1": 88, "symmetry": "Ag", "relative_intensity": null, "raman_active": true, "kinetic_energy": "Bi 71%, Se 29%"}, {"frequency_cm-1": 91, "symmetry": "B3u (∥ a)", "relative_intensity": 0, "raman_active": false, "kinetic_energy": "Se 76%, Bi 24%"}, {"frequency_cm-1": 104, "symmetry": "B1g", "relative_intensity": null, "raman_active": true, "kinetic_energy": "Se 96%", "motion": "stretches Bi–Se"}, {"frequency_cm-1": 107, "symmetry": "B3g", "relative_intensity": null, "raman_active": true, "kinetic_energy": "Se 96%", "motion": "stretches Bi–Se"}, {"frequency_cm-1": 115, "symmetry": "Ag", "relative_intensity": null, "raman_active": true, "kinetic_energy": "Se 89%", "motion": "stretches Bi–Se"}, {"frequency_cm-1": 117, "symmetry": "B2g", "relative_intensity": null, "raman_active": true, "kinetic_energy": "Se 80%, Bi 20%", "motion": "stretches Bi–Se"}, {"frequency_cm-1": 121, "symmetry": "B2g", "relative_intensity": null, "raman_active": true, "kinetic_energy": "Se 90%", "motion": "stretches Bi–Se"}, {"frequency_cm-1": 121, "symmetry": "Ag", "relative_intensity": null, "raman_active": true, "kinetic_energy": "Se 92%", "motion": "stretches Bi–Se"}, {"frequency_cm-1": 126, "symmetry": "B1u (∥ c)", "relative_intensity": 11, "raman_active": false, "kinetic_energy": "Se 87%"}, {"frequency_cm-1": 129, "symmetry": "B3u (∥ a)", "relative_intensity": 9, "raman_active": false, "kinetic_energy": "Se 81%, Bi 19%", "motion": "stretches Bi–Se"}, {"frequency_cm-1": 129, "symmetry": "B3g", "relative_intensity": null, "raman_active": true, "kinetic_energy": "Se 87%", "motion": "stretches Bi–Se"}, {"frequency_cm-1": 131, "symmetry": "Au", "relative_intensity": null, "raman_active": false, "kinetic_energy": "Se 92%", "motion": "stretches Bi–Se"}, {"frequency_cm-1": 132, "symmetry": "B1g", "relative_intensity": null, "raman_active": true, "kinetic_energy": "Se 87%", "motion": "stretches Bi–Se"}, {"frequency_cm-1": 132, "symmetry": "B2u (∥ b)", "relative_intensity": 8, "raman_active": false, "kinetic_energy": "Se 97%", "motion": "stretches Bi–Se"}, {"frequency_cm-1": 133, "symmetry": "Au", "relative_intensity": null, "raman_active": false, "kinetic_energy": "Se 90%", "motion": "stretches Bi–Se"}, {"frequency_cm-1": 134, "symmetry": "B2u (∥ b)", "relative_intensity": 4, "raman_active": false, "kinetic_energy": "Se 86%", "motion": "stretches Bi–Se"}, {"frequency_cm-1": 140, "symmetry": "B1g", "relative_intensity": null, "raman_active": true, "kinetic_energy": "Se 95%", "motion": "stretches Bi–Se"}, {"frequency_cm-1": 141, "symmetry": "B1u (∥ c)", "relative_intensity": 2, "raman_active": false, "kinetic_energy": "Se 89%", "motion": "stretches Bi–Se"}, {"frequency_cm-1": 141, "symmetry": "B3g", "relative_intensity": null, "raman_active": true, "kinetic_energy": "Se 94%", "motion": "stretches Bi–Se"}, {"frequency_cm-1": 144, "symmetry": "Ag", "relative_intensity": null, "raman_active": true, "kinetic_energy": "Se 88%", "motion": "stretches Bi–Se"}, {"frequency_cm-1": 146, "symmetry": "B3u (∥ a)", "relative_intensity": 12, "raman_active": false, "kinetic_energy": "Se 86%"}, {"frequency_cm-1": 155, "symmetry": "B3u (∥ a)", "relative_intensity": 9, "raman_active": false, "kinetic_energy": "Se 81%, Bi 19%", "motion": "stretches Bi–Se"}, {"frequency_cm-1": 157, "symmetry": "B2g", "relative_intensity": null, "raman_active": true, "kinetic_energy": "Se 86%"}, {"frequency_cm-1": 162, "symmetry": "B2g", "relative_intensity": null, "raman_active": true, "kinetic_energy": "Se 90%", "motion": "stretches Bi–Se"}, {"frequency_cm-1": 163, "symmetry": "B1u (∥ c)", "relative_intensity": 3, "raman_active": false, "kinetic_energy": "Se 70%, Bi 30%", "motion": "stretches Bi–Se"}, {"frequency_cm-1": 164, "symmetry": "Ag", "relative_intensity": null, "raman_active": true, "kinetic_energy": "Se 84%, Bi 16%", "motion": "stretches Bi–Se"}, {"frequency_cm-1": 168, "symmetry": "Ag", "relative_intensity": null, "raman_active": true, "kinetic_energy": "Se 84%, Bi 16%", "motion": "stretches Bi–Se"}, {"frequency_cm-1": 172, "symmetry": "B1u (∥ c)", "relative_intensity": 0, "raman_active": false, "kinetic_energy": "Se 86%", "motion": "stretches Bi–Se"}, {"frequency_cm-1": 178, "symmetry": "B2g", "relative_intensity": null, "raman_active": true, "kinetic_energy": "Se 79%, Bi 21%", "motion": "stretches Bi–Se"}, {"frequency_cm-1": 179, "symmetry": "B3u (∥ a)", "relative_intensity": 1, "raman_active": false, "kinetic_energy": "Se 80%, Bi 20%", "motion": "stretches Bi–Se"}, {"frequency_cm-1": 179, "symmetry": "B2g", "relative_intensity": null, "raman_active": true, "kinetic_energy": "Se 75%, Bi 25%", "motion": "stretches Bi–Se"}, {"frequency_cm-1": 180, "symmetry": "Ag", "relative_intensity": null, "raman_active": true, "kinetic_energy": "Se 78%, Bi 22%", "motion": "stretches Bi–Se"}, {"frequency_cm-1": 186, "symmetry": "B3u (∥ a)", "relative_intensity": 3, "raman_active": false, "kinetic_energy": "Se 74%, Bi 26%", "motion": "stretches Bi–Se"}, {"frequency_cm-1": 193, "symmetry": "B1u (∥ c)", "relative_intensity": 0, "raman_active": false, "kinetic_energy": "Se 76%, Bi 24%", "motion": "stretches Bi–Se"}]}, "ground_state": {"method": "r²SCAN+rVV10", "program": "dft", "energy_above_hull_meV_per_atom": 11, "magnetic_order": "none"}, "notes_on_the_results": {"notes": ["The Born charges, as means over directions and each element's atoms, are 5.21 for Bi and −3.47 for Se. A line's dipole needn't follow from the mean Born charges, since their principal values run from 3.15 to 7.84 for Bi and from −4.77 to −1.82 for Se.", "The lowest vibration at Γ, at 13 cm⁻¹, is too near zero to tell whether the crystal would distort.", "The remaining notes are on the crystal's structure and ground state.", "The crystal lies 11 meV per atom above another structure of this formula, a measured one (COD 9011965) in space group R-3m.", "The ground state's band edges weren't searched for again with spin–orbit coupling, so its gap with that may be too wide."]}, "run_times": {"this_property": ["r²SCAN+rVV10 finite-difference Γ-point phonons with their ground state (20 atoms, 40 k-points): 3.9 min on 16 vCPUs (AMD EPYC).", "r²SCAN DFPT permittivity and Born charges with their ground state (20 atoms, 40 k-points, further k-points of its own for the field's response): 2.7 min on 16 vCPUs (AMD EPYC).", "Together these used 1.8 vCPU-hours."]}}